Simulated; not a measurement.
{"formula": "SrCuSbS3", "space_group": "Pbam", "property": "electric field gradients and quadrupole couplings", "method": {"name": "r²SCAN", "program": "dft", "known_error": "In our tests on 74 crystals, 83 quadrupole couplings of various elements lay typically 10% from the measured ones, and within 25% four times in five, though small ones can be far off."}, "notes": ["The gradients are for atoms at rest. Vzz is the tensor's principal value of largest size. A coupling is the size of eQVzz/h, for the isotope's tabulated quadrupole moment Q (Stone, IAEA, INDC(NDS)-0833, 2021). A site's number counts its element's sites in the structure's order.", "Spin–orbit coupling is left out, which can move the gradients at and beside Sb. In our tests it moved some heavy elements' by next to nothing, and Bi's in Bi₂Se₃ by over half.", "The remaining notes are on the crystal's structure and ground state.", "r²SCAN puts Cu's and Ag's filled d levels too high, so such a compound's gap is typically 0.6 to 1.1 eV too narrow, and can close."], "caution": "Some of these results are doubtful; see the notes after them.", "structure": {"cell": {"a": 11.354, "b": 12.172, "c": 8.177}, "sites": [["Sr", "4g", -0.0003, 0.1687, 0], ["Sr", "4h", 0.1697, 0.5137, 0.5], ["Cu", "8i", 0.2278, 0.3221, 0.2438], ["Sb", "4g", 0.1948, 0.5346, 0], ["Sb", "4h", 0.0088, 0.7845, 0.5], ["S", "4g", 0.243, 0.734, 0], ["S", "4h", 0.2217, 0.7547, 0.5], ["S", "8i", 0.0227, 0.3488, 0.2782], ["S", "8i", 0.163, 0.9897, 0.2164]], "relaxed_in": "r²SCAN", "starting_structure": "a guess, made by putting other elements into another crystal's structure, and relaxing or resizing it with learned potentials"}, "values": {"sites": {"Sr1": {"Vzz_1e21_V_per_m2": -4.53, "asymmetry": 0.4, "isotope": "87Sr", "quadrupole_coupling_size_MHz": 33.4, "highest_NQR_line_MHz": 5.5}, "Sr2": {"Vzz_1e21_V_per_m2": 2.75, "asymmetry": 0.43, "isotope": "87Sr", "quadrupole_coupling_size_MHz": 20.3, "highest_NQR_line_MHz": 3.33}, "Cu": {"Vzz_1e21_V_per_m2": 2.39, "asymmetry": 0.89, "Vzz_axis": "at 86° to its shortest bond (to S)", "isotope": "63Cu", "quadrupole_coupling_size_MHz": 12.7, "highest_NQR_line_MHz": 7.15}, "Sb1": {"Vzz_1e21_V_per_m2": -25.4, "asymmetry": 0.03, "isotope": "121Sb", "quadrupole_coupling_size_MHz": 333, "highest_NQR_line_MHz": 99.9}, "Sb2": {"Vzz_1e21_V_per_m2": -26.6, "asymmetry": 0.15, "isotope": "121Sb", "quadrupole_coupling_size_MHz": 349, "highest_NQR_line_MHz": 104}, "S1": {"Vzz_1e21_V_per_m2": 11.3, "asymmetry": 0.68, "isotope": "33S", "quadrupole_coupling_size_MHz": 18.9, "highest_NQR_line_MHz": 10.2}, "S2": {"Vzz_1e21_V_per_m2": 10.9, "asymmetry": 0.56, "isotope": "33S", "quadrupole_coupling_size_MHz": 18.3, "highest_NQR_line_MHz": 9.6}, "S3": {"Vzz_1e21_V_per_m2": 11.7, "asymmetry": 0.32, "isotope": "33S", "quadrupole_coupling_size_MHz": 19.6, "highest_NQR_line_MHz": 9.98}, "S4": {"Vzz_1e21_V_per_m2": 11.1, "asymmetry": 0.56, "isotope": "33S", "quadrupole_coupling_size_MHz": 18.6, "highest_NQR_line_MHz": 9.74}}}, "ground_state": {"method": "r²SCAN", "program": "dft", "energy_above_hull_meV_per_atom": 3, "magnetic_order": "none"}, "notes_on_the_results": {"notes": ["By Löwdin's projections, Cu's d orbitals hold 9.79 electrons, and dxy + dx²−y² − (dxz + dyz)/2 − dz² is 0.00, with z along the axis of Vzz. These counts move charge from anions to cations, so they compare only between sites with like neighbours, and to about 0.03 electron. A positive imbalance makes Vzz more positive, but uneven p orbitals, which aren't counted, often outweigh it.", "Where the asymmetry is near 1, Vzz's sign and axis say little."]}, "run_times": {"this_property": ["r²SCAN single point with electric field gradients (48 atoms, 54 k-points): 55 s on 16 vCPUs (Intel Xeon).", "r²SCAN single point (48 atoms, 54 k-points): 65 s on 16 vCPUs (Intel Xeon).", "Together these used 32 vCPU-minutes."]}}